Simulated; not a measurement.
{"formula": "Cs2NaTiF6", "space_group": "C2/m", "property": "magnetic ground state among collinear orders", "method": {"name": "r²SCAN+U (U = 1.4 eV on Ti)", "program": "dft", "known_error": "On oxides and halides with a U in our tests, it told rightly whether a magnet has a net moment or is an antiferromagnet in 158 of 184, missed measured ordered moments by 0.3 μB on average, and gave an order to 10 of 11 that really have none. Its competing phases and elements may have used one too. Put on one zero, their energies agreed within 0.13 meV per atom in nine of ten, but about one magnetic run in fifty ended in another state."}, "notes": ["The moments are spins alone, and a site's is that within a sphere whose radius is about 0.4 of its atom's shortest bond.", "A label such as Ti1 counts that element's sites, in the structure's order.", "In our tests on five chlorides and bromides, the gap in r²SCAN with a U was up to 1.5 eV too narrow. We have tested no fluoride, whose gap may be several eV too narrow.", "A U can give moments to a compound with one d electron that really has none, as it does the metal SrVO₃, and VO₂, whose ions really pair.", "With a U, an order of the d orbitals can distort a crystal far more than it really does."], "caution": "Some of these results are doubtful; see the notes after them.", "values": {"magnetic_order": "ferromagnetic", "kind_of_order_is_decided_in_this_method": false, "net_moment_μB_per_formula_unit": 1.0, "magnetisation_T": 0.067, "site_moments_μB": {"Ti1": 0.73, "Ti2": 0.72}}, "structure": {"cell": {"a": 10.914, "b": 6.316, "c": 10.804, "beta": 109.77}, "sites": [["Cs", "4i", 0.1311, 0, 0.3817], ["Cs", "4i", 0.2797, 0, 0.8464], ["Na", "4i", 0.406, 0, 0.2096], ["Ti", "2a", 0, 0, 0], ["Ti", "2d", 0, 0.5, 0.5], ["F", "4i", 0.1903, 0, 0.1109], ["F", "4i", 0.3935, 0, 0.6194], ["F", "8j", 0.037, 0.2274, 0.8918], ["F", "8j", 0.1073, 0.28, 0.6159]], "relaxed_in": "r²SCAN+U (U = 1.4 eV on Ti)", "starting_structure": "a calculated one from the Materials Project"}, "ground_state": {"method": "r²SCAN+U", "program": "dft", "energy_above_hull_meV_per_atom": 0}, "notes_on_the_results": {"notes": ["The lowest orders that were compared lie within 1 meV per magnetic atom of each other, so in this method the crystal would order only below about 10 K, if at all, unless other pairs of spins couple more strongly.", "The crystal's relaxation began in space group R-3m with 20 atoms in the primitive cell, and didn't keep that symmetry.", "The magnetic order is undecided, since the lowest states are too close to rank with confidence. One of them has opposed spins and no net moment, and the values are for another.", "This is the lowest state found from ten collinear starts. With the full k-points, and relaxed only where that promised a gain, the best other state, in which the share of pairs that are opposed is 1/3 of Ti1–Ti2 at 6.25 Å and 2/3 of Ti1–Ti1 at 6.31 Å, lies within 0.1 meV per Ti of it.", "The electrons with a U may settle in several states, and this is the lowest that a search found in this cell. The orbitals with a U have less symmetry than the starting structure, and the atoms were free to follow. A run that starts from free atoms' orbitals, with high parallel spins, ends instead in another insulating state. That lies 2 meV per atom above the lowest state that a search of the orbitals finds, with both on a starting guess that a learned potential had relaxed and DFT hadn't."]}}